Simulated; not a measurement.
{"formula": "RbCeRhS3", "space_group": "P2_1/m", "property": "magnetic ordering temperature, exchange couplings and magnons", "method": {"name": "r²SCAN linear response, with a classical Monte Carlo", "program": "The DFT code and UppASD 6.0.2"}, "notes": ["The spins are turned slightly, with all the electrons free to relax, and the energy is mapped on E = −Σ J e·e over pairs of unit vectors, so a positive J favours parallel spins.", "The response is on a k-mesh of 144 points, with 252 empty bands and a smearing of 0.1 eV.", "The Curie–Weiss temperature is much rougher than an ordering temperature, and can have the wrong sign where couplings compete.", "The remaining notes are on the crystal's structure and ground state.", "r²SCAN leaves the 4f electron of trivalent Ce at the Fermi level, which can make an insulator a metal. A partly filled 4f shell has several states in r²SCAN, and a calculation can end in one that is up to 0.1 eV per atom above the lowest."], "caution": "Some of these results are doubtful; see the notes after them.", "values": {"neel_temperature_K": null}, "structure": {"cell": {"a": 8.954, "b": 4.024, "c": 9.261, "beta": 107.49}, "sites": [["Rb", "2e", 0.1967, 0.25, 0.235], ["Ce", "2e", 0.6772, 0.25, 0.1607], ["Rh", "2e", 0.0842, 0.25, 0.5866], ["S", "2e", 0.1237, 0.25, 0.8556], ["S", "2e", 0.5418, 0.25, 0.8457], ["S", "2e", 0.8121, 0.25, 0.4688]], "relaxed_in": "r²SCAN+rVV10", "starting_structure": "a calculated one from the Alexandria database"}, "ground_state": {"method": "r²SCAN+rVV10", "program": "dft", "energy_above_hull_meV_per_atom": 145, "magnetic_order": "antiferromagnetic"}, "notes_on_the_results": {"notes": ["Because of the f moments of Ce, none of the figures below is given as a value.", "In this calculation it is a metal. Its spins are Ce 0.32 μB, with what they induce around them. The moment on Rh (0.16 μB) counts as induced, and not as a spin. Spin–orbit coupling is left out, and the functional describes the f moments of Ce badly, so what follows may be far from the truth.", "The chief couplings in meV, each with the first atom's number of such neighbours and how their spins lie: Ce–Ce −0.08 (2 at 4.02 Å, parallel), +0.29 (2 at 4.16 Å, parallel), −2.07 (2 at 7.42 Å, opposed), −0.04 (2 at 7.53 Å, opposed), −0.33 (2 at 8.05 Å, parallel), +0.49 (2 at 9.35 Å, opposed), +1.03 (2 at 12.07 Å, parallel). They are chosen by strength, number and nearness, and the strongest left out is Ce–Ce −1.32 (2 at 12.34 Å, opposed).", "All of one atom's couplings add up to: Ce +3.91 meV. In such a sum each counts as positive where it favours this order. The model fades them out between 7 and 14 Å, and each sum is of the faded ones, though the chief couplings are given whole. In the model, parallel spins lie 3.9 meV per spin above this order, with the structure held.", "Cooled in UppASD, the model ends in a spiral or canted state, 0.23 meV per spin below this order. That gain is 10.5% of the cooled state's energy. In that state the Ce–Ce pairs at 7.42 Å that are opposed in this order have a mean cosine of −0.62, and the Ce–Ce pairs at 9.35 Å that are opposed in this order have a mean cosine of +0.90.", "In a classical Monte Carlo (UppASD) the cooled state orders at 5.4 K, against 17 K in mean field. That state isn't the collinear order that was calculated. Couplings from small turns may not hold so far from the calculated order, so they suggest only that turning some spins would lower it. In one direction its order has next to no stiffness, since its layers or chains are hardly coupled or since couplings cancel, and a lone layer or chain of such spins never quite orders. So the Monte Carlo's figure is only an estimate: the temperature at which the order spreads across the finite sample that was simulated, or across one of its layers. Whether and where the real crystal orders would depend on its anisotropy and on quantum fluctuations, which are left out. The Curie–Weiss temperature is −15 K.", "The remaining notes are on the crystal's structure and ground state.", "DFT often gives a metal weak moments that the real one lacks, so this one's may not be real."]}, "run_times": {"this_property": ["r²SCAN single point (24 atoms, 24 k-points, spin-polarised, light settings): 22 s on 16 vCPUs (Intel Xeon).", "r²SCAN single point with exchange couplings (24 atoms, 144 k-points, spin-polarised): 76 min on 32 vCPUs (Intel Xeon).", "UppASD, classical Heisenberg Monte Carlo temperature scan with the model's ground state (4 spins and 136 couplings per cell, supercells of some thousands of spins): 68 s on 16 vCPUs (AMD EPYC).", "Together these used 41 vCPU-hours."]}}